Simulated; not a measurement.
{"formula": "CsP3O8", "space_group": "P-3", "property": "orbital make-up of the electronic states", "method": {"name": "r²SCAN, with Löwdin's projections of the states", "program": "our DFT code", "known_error": "In our tests on 61 crystals, our DFT code and VASP agreed within 0.05 eV on a centre and 1 point on a share nine times in ten, but another choice of orbitals often changes a share by 10 to 60% of itself, and typically moves a centre by 0.1 eV, or by 0.3 for an early metal's d and 0.7 for a metal's p."}, "notes": ["Our DFT code projects the states on free atoms' orbitals, made orthogonal by Löwdin's method, and our own script averages over energy, so counts and shares are approximate.", "A shell's centre is the mean energy of the middle 80% of its filled states, over all its element's atoms, and its marks are the means around their 10% and 90% points. Its count includes its share of the bonds, so a formally empty shell has one too.", "What a shell has below the lowest energy that is counted, as in the 2s bands of N, O and F, is left out, so its count can be short.", "Energies are from the valence-band top, and states are counted down to −12 eV, or −17 for Cs 5p. A shell may have gaps between its marks, so its centre is a mean and needn't be a level. Weight in a distant band can pull a mark far out, and the centre too.", "The shares of the highest filled and the lowest empty state are means over any states that are degenerate with them. Those within 0.3 eV can differ, since a flatter band nearby can outweigh that state.", "The empty d shell of Cs isn't projected on, so the other atoms' shares take in part of that weight.", "These states are calculated without spin–orbit coupling, which would split Cs 5p.", "The remaining notes are on the crystal's structure and ground state.", "The gap in r²SCAN is typically 20 to 30% too narrow, by our tests."], "caution": "Some of these results are doubtful; see the notes after them.", "structure": {"cell": {"a": 4.552, "c": 9.261}, "sites": [["Cs", "1a", 0, 0, 0], ["P", "1b", 0, 0, 0.5], ["P", "2d", "1/3", "2/3", 0.3324], ["O", "2d", "1/3", "2/3", 0.1728], ["O", "6g", 0.0472, 0.3218, 0.3929]], "relaxed_in": "r²SCAN", "starting_structure": "a calculated one from the Open Quantum Materials Database"}, "values": {"filled_shells": {"Cs 5p": {"electrons_per_atom": 6.0, "centre_eV": -5.3, "lower_mark_eV": -5.7, "upper_mark_eV": -4.0}, "P 3p": {"electrons_per_atom": 1.1, "centre_eV": -6.78, "lower_mark_eV": -10.0, "upper_mark_eV": -2.2}, "O 2p": {"electrons_per_atom": 5.0, "centre_eV": -3.03, "lower_mark_eV": -8.1, "upper_mark_eV": -0.5}}, "shares_within_0.3_eV_of_the_valence_band_top_percent": {"O 2p": 96, "P 3p": 1, "the rest": 3}, "shares_within_0.3_eV_of_the_conduction_band_bottom_percent": {"O 2p": 12, "P 3p": 1, "the rest": 87}, "shares_of_the_highest_filled_state_percent": {"O 2p": 98, "the rest": 2}, "shares_of_the_lowest_empty_state_percent": {"O 2p": 9, "the rest": 91}}, "ground_state": {"method": "r²SCAN", "program": "our DFT code", "energy_above_hull_meV_per_atom": 10, "magnetic_order": "none"}, "notes_on_the_results": {"notes": ["The highest energy at which Cs 5p holds most of the states is −5.08 eV, with no empty range between that and the next filled states.", "The rest of the states lies in shells that aren't named, such as most elements' outer s, or in no orbital, as between the atoms. At the conduction-band bottom it is so large that the named shells are a poor description. Most metals' empty p shells aren't projected on, so their neighbours' counts and shares take in part of that weight."]}, "run_times": {"this_property": ["Our DFT code, r²SCAN single point with density of states (12 atoms, 147 k-points, 1,176-point k-mesh for the density of states): 19 s on 16 vCPUs (Intel Xeon)."]}}